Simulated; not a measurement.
{"formula": "LaV3O9", "space_group": "P2_1/m", "property": "shifts of the vibrations at Γ with pressure", "method": {"name": "harmonic modes at Γ, from force constants by perturbation theory in r²SCAN, in cells with 2% less and more volume, with the shape and atoms relaxed", "program": "The DFT code, with our own scripts for the modes and their slopes", "known_error": "In our tests on 14 insulators without moments, half of 62 measured slopes, all under 10 cm⁻¹ per GPa, were met within 0.4, and nine in ten within 1.1."}, "notes": ["A Grüneisen parameter is −d ln ν/d ln V, and a slope is that times the frequency over the bulk modulus, both at zero pressure and 0 K.", "In our tests, two codes' Grüneisen parameters differed by up to 0.15 for lines above 170 cm⁻¹, and mostly by up to 0.4 for those from 90 to 150, and none under 90 was compared. For a line near 90 cm⁻¹ that pressure softens fast, they were −5.9 and −4.4.", "Polar modes are taken at their transverse frequencies.", "The cell's angles change too, so the axes' changes needn't add up to the volume's.", "The remaining notes are on the crystal's structure and ground state.", "In our tests on thirteen oxides of pentavalent V, the gap in r²SCAN was from 13% narrower than the measured one to 30% wider, and more often wider."], "values": {"highest_mode_slope_cm-1_per_GPa": 3.0, "highest_mode_gruneisen_parameter": 0.19, "least_gruneisen_parameter_of_modes_from_50_cm-1": -0.9, "modes": [{"frequency_cm-1": 67, "symmetry": "Ag", "allowed_in": "Raman", "gruneisen_parameter": 1.0, "slope_cm-1_per_GPa": 1.1, "kinetic_energy_and_motion": "La 42%, O 38%, V 20%"}, {"frequency_cm-1": 71, "symmetry": "Bg", "allowed_in": "Raman", "gruneisen_parameter": -0.3, "slope_cm-1_per_GPa": -0.3, "kinetic_energy_and_motion": "La 59%, O 32%"}, {"frequency_cm-1": 78, "symmetry": "Au", "allowed_in": "infrared", "gruneisen_parameter": 4.5, "slope_cm-1_per_GPa": 5.8, "kinetic_energy_and_motion": "La 38%, O 36%, V 26%"}, {"frequency_cm-1": 85, "symmetry": "Ag", "allowed_in": "Raman", "gruneisen_parameter": -0.1, "slope_cm-1_per_GPa": -0.1, "kinetic_energy_and_motion": "O 47%, V 35%, La 18%"}, {"frequency_cm-1": 99, "symmetry": "Bg", "allowed_in": "Raman", "gruneisen_parameter": 2.5, "slope_cm-1_per_GPa": 4.1, "kinetic_energy_and_motion": "O 64%, La 23%"}, {"frequency_cm-1": 103, "symmetry": "Ag", "allowed_in": "Raman", "gruneisen_parameter": -0.9, "slope_cm-1_per_GPa": -1.6, "kinetic_energy_and_motion": "La 64%, O 30%"}, {"frequency_cm-1": 111, "symmetry": "Au", "allowed_in": "infrared", "gruneisen_parameter": 1.2, "slope_cm-1_per_GPa": 2.1, "kinetic_energy_and_motion": "O 45%, V 32%, La 23%"}, {"frequency_cm-1": 124, "symmetry": "Bu", "allowed_in": "infrared", "gruneisen_parameter": 0.5, "slope_cm-1_per_GPa": 1.0, "kinetic_energy_and_motion": "La 58%, O 29%"}, {"frequency_cm-1": 124, "symmetry": "Ag", "allowed_in": "Raman", "gruneisen_parameter": 1.4, "slope_cm-1_per_GPa": 3.0, "kinetic_energy_and_motion": "La 48%, O 27%, V 25%"}, {"frequency_cm-1": 136, "symmetry": "Au", "allowed_in": "infrared", "gruneisen_parameter": 0.6, "slope_cm-1_per_GPa": 1.3, "kinetic_energy_and_motion": "O 84%, V 15%"}, {"frequency_cm-1": 137, "symmetry": "Bu", "allowed_in": "infrared", "gruneisen_parameter": 0.2, "slope_cm-1_per_GPa": 0.5, "kinetic_energy_and_motion": "O 56%, V 39%"}, {"frequency_cm-1": 139, "symmetry": "Bg", "allowed_in": "Raman", "gruneisen_parameter": 0.9, "slope_cm-1_per_GPa": 2.0, "kinetic_energy_and_motion": "O 56%, V 43%"}, {"frequency_cm-1": 158, "symmetry": "Bu", "allowed_in": "infrared", "gruneisen_parameter": 0.0, "slope_cm-1_per_GPa": -0.1, "kinetic_energy_and_motion": "O 72%, V 22%"}, {"frequency_cm-1": 160, "symmetry": "Au", "allowed_in": "infrared", "gruneisen_parameter": 1.6, "slope_cm-1_per_GPa": 4.2, "kinetic_energy_and_motion": "O 60%, V 34%"}, {"frequency_cm-1": 164, "symmetry": "Bg", "allowed_in": "Raman", "gruneisen_parameter": 1.5, "slope_cm-1_per_GPa": 4.1, "kinetic_energy_and_motion": "O 70%, V 21%"}, {"frequency_cm-1": 167, "symmetry": "Bu", "allowed_in": "infrared", "gruneisen_parameter": 1.6, "slope_cm-1_per_GPa": 4.3, "kinetic_energy_and_motion": "La 42%, O 32%, V 26%"}, {"frequency_cm-1": 170, "symmetry": "Ag", "allowed_in": "Raman", "gruneisen_parameter": 0.44, "slope_cm-1_per_GPa": 1.2, "kinetic_energy_and_motion": "O 80%, V 16%"}, {"frequency_cm-1": 182, "symmetry": "Bg", "allowed_in": "Raman", "gruneisen_parameter": 0.29, "slope_cm-1_per_GPa": 0.9, "kinetic_energy_and_motion": "O 61%, V 39%"}, {"frequency_cm-1": 192, "symmetry": "Bu", "allowed_in": "infrared", "gruneisen_parameter": 1.46, "slope_cm-1_per_GPa": 4.6, "kinetic_energy_and_motion": "O 70%, V 16%"}, {"frequency_cm-1": 197, "symmetry": "Ag", "allowed_in": "Raman", "gruneisen_parameter": 1.85, "slope_cm-1_per_GPa": 6.0, "kinetic_energy_and_motion": "O 92%"}, {"frequency_cm-1": 204, "symmetry": "Ag", "allowed_in": "Raman", "gruneisen_parameter": 0.97, "slope_cm-1_per_GPa": 3.3, "kinetic_energy_and_motion": "O 54%, V 35%"}, {"frequency_cm-1": 216, "symmetry": "Au", "allowed_in": "infrared", "gruneisen_parameter": 0.51, "slope_cm-1_per_GPa": 1.8, "kinetic_energy_and_motion": "O 77%, V 23%"}, {"frequency_cm-1": 224, "symmetry": "Bu", "allowed_in": "infrared", "gruneisen_parameter": 1.1, "slope_cm-1_per_GPa": 4.0, "kinetic_energy_and_motion": "O 79%, V 21%"}, {"frequency_cm-1": 225, "symmetry": "Ag", "allowed_in": "Raman", "gruneisen_parameter": 1.44, "slope_cm-1_per_GPa": 5.3, "kinetic_energy_and_motion": "O 73%, V 25%"}, {"frequency_cm-1": 233, "symmetry": "Bg", "allowed_in": "Raman", "gruneisen_parameter": 0.2, "slope_cm-1_per_GPa": 0.8, "kinetic_energy_and_motion": "O 57%, V 43%"}, {"frequency_cm-1": 242, "symmetry": "Au", "allowed_in": "infrared", "gruneisen_parameter": 0.06, "slope_cm-1_per_GPa": 0.2, "kinetic_energy_and_motion": "O 95%"}, {"frequency_cm-1": 242, "symmetry": "Ag", "allowed_in": "Raman", "gruneisen_parameter": 0.3, "slope_cm-1_per_GPa": 1.2, "kinetic_energy_and_motion": "O 57%, V 43%"}, {"frequency_cm-1": 248, "symmetry": "Bg", "allowed_in": "Raman", "gruneisen_parameter": 0.97, "slope_cm-1_per_GPa": 4.0, "kinetic_energy_and_motion": "O 89%"}, {"frequency_cm-1": 249, "symmetry": "Bu", "allowed_in": "infrared", "gruneisen_parameter": 0.94, "slope_cm-1_per_GPa": 3.8, "kinetic_energy_and_motion": "O 82%"}, {"frequency_cm-1": 262, "symmetry": "Bg", "allowed_in": "Raman", "gruneisen_parameter": 0.38, "slope_cm-1_per_GPa": 1.6, "kinetic_energy_and_motion": "O 85%, V 15%"}, {"frequency_cm-1": 276, "symmetry": "Au", "allowed_in": "infrared", "gruneisen_parameter": 0.57, "slope_cm-1_per_GPa": 2.6, "kinetic_energy_and_motion": "O 63%, V 36%"}, {"frequency_cm-1": 277, "symmetry": "Ag", "allowed_in": "Raman", "gruneisen_parameter": 0.68, "slope_cm-1_per_GPa": 3.1, "kinetic_energy_and_motion": "O 81%, V 18%"}, {"frequency_cm-1": 280, "symmetry": "Bu", "allowed_in": "infrared", "gruneisen_parameter": 1.02, "slope_cm-1_per_GPa": 4.7, "kinetic_energy_and_motion": "O 74%, V 24%"}, {"frequency_cm-1": 285, "symmetry": "Au", "allowed_in": "infrared", "gruneisen_parameter": 0.79, "slope_cm-1_per_GPa": 3.7, "kinetic_energy_and_motion": "O 78%, V 22%"}, {"frequency_cm-1": 288, "symmetry": "Bg", "allowed_in": "Raman", "gruneisen_parameter": 0.3, "slope_cm-1_per_GPa": 1.4, "kinetic_energy_and_motion": "O 60%, V 40%"}, {"frequency_cm-1": 317, "symmetry": "Bg", "allowed_in": "Raman", "gruneisen_parameter": 0.72, "slope_cm-1_per_GPa": 3.7, "kinetic_energy_and_motion": "O 90%"}, {"frequency_cm-1": 319, "symmetry": "Ag", "allowed_in": "Raman", "gruneisen_parameter": 0.67, "slope_cm-1_per_GPa": 3.5, "kinetic_energy_and_motion": "O 87%"}, {"frequency_cm-1": 324, "symmetry": "Bu", "allowed_in": "infrared", "gruneisen_parameter": 0.12, "slope_cm-1_per_GPa": 0.6, "kinetic_energy_and_motion": "O 97%"}, {"frequency_cm-1": 325, "symmetry": "Au", "allowed_in": "infrared", "gruneisen_parameter": 0.15, "slope_cm-1_per_GPa": 0.8, "kinetic_energy_and_motion": "O 91%"}, {"frequency_cm-1": 336, "symmetry": "Ag", "allowed_in": "Raman", "gruneisen_parameter": 0.8, "slope_cm-1_per_GPa": 4.4, "kinetic_energy_and_motion": "O 61%, V 35%"}, {"frequency_cm-1": 349, "symmetry": "Bu", "allowed_in": "infrared", "gruneisen_parameter": -0.23, "slope_cm-1_per_GPa": -1.3, "kinetic_energy_and_motion": "O 75%, V 25%"}, {"frequency_cm-1": 349, "symmetry": "Au", "allowed_in": "infrared", "gruneisen_parameter": 0.21, "slope_cm-1_per_GPa": 1.2, "kinetic_energy_and_motion": "O 82%, V 18%"}, {"frequency_cm-1": 374, "symmetry": "Ag", "allowed_in": "Raman", "gruneisen_parameter": 0.17, "slope_cm-1_per_GPa": 1.0, "kinetic_energy_and_motion": "O 84%, V 16%"}, {"frequency_cm-1": 379, "symmetry": "Bu", "allowed_in": "infrared", "gruneisen_parameter": 0.36, "slope_cm-1_per_GPa": 2.2, "kinetic_energy_and_motion": "O 82%, V 18%"}, {"frequency_cm-1": 381, "symmetry": "Bg", "allowed_in": "Raman", "gruneisen_parameter": 0.15, "slope_cm-1_per_GPa": 0.9, "kinetic_energy_and_motion": "O 73%, V 27%"}, {"frequency_cm-1": 381, "symmetry": "Au", "allowed_in": "infrared", "gruneisen_parameter": 0.47, "slope_cm-1_per_GPa": 3.0, "kinetic_energy_and_motion": "O 66%, V 34%"}, {"frequency_cm-1": 413, "symmetry": "Bu", "allowed_in": "infrared", "gruneisen_parameter": 0.39, "slope_cm-1_per_GPa": 2.6, "kinetic_energy_and_motion": "O 84%, V 16%"}, {"frequency_cm-1": 424, "symmetry": "Ag", "allowed_in": "Raman", "gruneisen_parameter": 0.26, "slope_cm-1_per_GPa": 1.8, "kinetic_energy_and_motion": "O 67%, V 32%"}, {"frequency_cm-1": 438, "symmetry": "Bg", "allowed_in": "Raman", "gruneisen_parameter": 0.74, "slope_cm-1_per_GPa": 5.3, "kinetic_energy_and_motion": "V 54%, O 46%"}, {"frequency_cm-1": 455, "symmetry": "Bu", "allowed_in": "infrared", "gruneisen_parameter": 0.33, "slope_cm-1_per_GPa": 2.5, "kinetic_energy_and_motion": "O 79%, V 21%"}, {"frequency_cm-1": 458, "symmetry": "Ag", "allowed_in": "Raman", "gruneisen_parameter": 0.26, "slope_cm-1_per_GPa": 1.9, "kinetic_energy_and_motion": "O 67%, V 33%"}, {"frequency_cm-1": 491, "symmetry": "Au", "allowed_in": "infrared", "gruneisen_parameter": 0.71, "slope_cm-1_per_GPa": 5.7, "kinetic_energy_and_motion": "O 92%"}, {"frequency_cm-1": 492, "symmetry": "Ag", "allowed_in": "Raman", "gruneisen_parameter": 0.6, "slope_cm-1_per_GPa": 4.9, "kinetic_energy_and_motion": "O 65%, V 35%"}, {"frequency_cm-1": 501, "symmetry": "Bg", "allowed_in": "Raman", "gruneisen_parameter": 0.66, "slope_cm-1_per_GPa": 5.4, "kinetic_energy_and_motion": "O 98%"}, {"frequency_cm-1": 516, "symmetry": "Bu", "allowed_in": "infrared", "gruneisen_parameter": 0.6, "slope_cm-1_per_GPa": 5.1, "kinetic_energy_and_motion": "O 58%, V 42%"}, {"frequency_cm-1": 540, "symmetry": "Ag", "allowed_in": "Raman", "gruneisen_parameter": 0.77, "slope_cm-1_per_GPa": 6.8, "kinetic_energy_and_motion": "O 99%"}, {"frequency_cm-1": 616, "symmetry": "Au", "allowed_in": "infrared", "gruneisen_parameter": 0.37, "slope_cm-1_per_GPa": 3.7, "kinetic_energy_and_motion": "O 63%, V 37%; stretches V–O"}, {"frequency_cm-1": 617, "symmetry": "Bu", "allowed_in": "infrared", "gruneisen_parameter": 0.67, "slope_cm-1_per_GPa": 6.7, "kinetic_energy_and_motion": "O 80%, V 19%"}, {"frequency_cm-1": 674, "symmetry": "Bg", "allowed_in": "Raman", "gruneisen_parameter": 0.74, "slope_cm-1_per_GPa": 8.2, "kinetic_energy_and_motion": "O 92%; stretches V–O"}, {"frequency_cm-1": 711, "symmetry": "Bu", "allowed_in": "infrared", "gruneisen_parameter": 0.21, "slope_cm-1_per_GPa": 2.5, "kinetic_energy_and_motion": "O 79%, V 21%; stretches V–O"}, {"frequency_cm-1": 719, "symmetry": "Au", "allowed_in": "infrared", "gruneisen_parameter": 0.71, "slope_cm-1_per_GPa": 8.4, "kinetic_energy_and_motion": "O 82%, V 18%; stretches V–O"}, {"frequency_cm-1": 798, "symmetry": "Ag", "allowed_in": "Raman", "gruneisen_parameter": 0.08, "slope_cm-1_per_GPa": 1.0, "kinetic_energy_and_motion": "O 83%, V 16%; stretches V–O"}, {"frequency_cm-1": 806, "symmetry": "Bg", "allowed_in": "Raman", "gruneisen_parameter": 0.26, "slope_cm-1_per_GPa": 3.4, "kinetic_energy_and_motion": "O 78%, V 22%; stretches V–O"}, {"frequency_cm-1": 882, "symmetry": "Bu", "allowed_in": "infrared", "gruneisen_parameter": -0.2, "slope_cm-1_per_GPa": -2.9, "kinetic_energy_and_motion": "O 75%, V 25%; stretches V–O"}, {"frequency_cm-1": 883, "symmetry": "Bg", "allowed_in": "Raman", "gruneisen_parameter": 0.26, "slope_cm-1_per_GPa": 3.7, "kinetic_energy_and_motion": "O 66%, V 33%; stretches V–O"}, {"frequency_cm-1": 883, "symmetry": "Ag", "allowed_in": "Raman", "gruneisen_parameter": -0.2, "slope_cm-1_per_GPa": -2.8, "kinetic_energy_and_motion": "O 77%, V 23%; stretches V–O"}, {"frequency_cm-1": 885, "symmetry": "Au", "allowed_in": "infrared", "gruneisen_parameter": 0.26, "slope_cm-1_per_GPa": 3.8, "kinetic_energy_and_motion": "O 68%, V 32%; stretches V–O"}, {"frequency_cm-1": 895, "symmetry": "Ag", "allowed_in": "Raman", "gruneisen_parameter": 0.26, "slope_cm-1_per_GPa": 3.8, "kinetic_energy_and_motion": "O 67%, V 33%; stretches V–O"}, {"frequency_cm-1": 923, "symmetry": "Bu", "allowed_in": "infrared", "gruneisen_parameter": 0.28, "slope_cm-1_per_GPa": 4.3, "kinetic_energy_and_motion": "O 76%, V 24%; stretches V–O"}, {"frequency_cm-1": 931, "symmetry": "Au", "allowed_in": "infrared", "gruneisen_parameter": 0.23, "slope_cm-1_per_GPa": 3.6, "kinetic_energy_and_motion": "O 84%, V 16%; stretches V–O"}, {"frequency_cm-1": 934, "symmetry": "Bu", "allowed_in": "infrared", "gruneisen_parameter": 0.21, "slope_cm-1_per_GPa": 3.3, "kinetic_energy_and_motion": "O 82%, V 18%; stretches V–O"}, {"frequency_cm-1": 935, "symmetry": "Ag", "allowed_in": "Raman", "gruneisen_parameter": 0.16, "slope_cm-1_per_GPa": 2.5, "kinetic_energy_and_motion": "O 83%, V 17%; stretches V–O"}, {"frequency_cm-1": 964, "symmetry": "Bu", "allowed_in": "infrared", "gruneisen_parameter": 0.14, "slope_cm-1_per_GPa": 2.2, "kinetic_energy_and_motion": "O 75%, V 25%; stretches V–O"}, {"frequency_cm-1": 966, "symmetry": "Bg", "allowed_in": "Raman", "gruneisen_parameter": 0.27, "slope_cm-1_per_GPa": 4.3, "kinetic_energy_and_motion": "O 85%, V 15%; stretches V–O"}, {"frequency_cm-1": 994, "symmetry": "Ag", "allowed_in": "Raman", "gruneisen_parameter": 0.19, "slope_cm-1_per_GPa": 3.0, "kinetic_energy_and_motion": "O 81%, V 19%; stretches V–O"}], "bulk_modulus_GPa": 61, "percent_change_of_axes_for_1_percent_of_volume": {"a": 0.63, "b": 0.18, "c": 0.09}}, "structure": {"cell": {"a": 4.974, "b": 9.489, "c": 7.44, "beta": 100.25}, "sites": [["La", "2e", 0.0784, 0.25, 0.0009], ["V", "2e", 0.7358, 0.25, 0.3487], ["V", "4f", 0.4441, 0.5725, 0.3011], ["O", "2e", 0.0654, 0.25, 0.3532], ["O", "2e", 0.6141, 0.25, 0.125], ["O", "2e", 0.7165, 0.25, 0.723], ["O", "4f", 0.2227, 0.0089, 0.1442], ["O", "4f", 0.2817, 0.1096, 0.7815], ["O", "4f", 0.3883, 0.5926, 0.5598]], "relaxed_in": "r²SCAN", "starting_structure": "a calculated one from the Materials Project"}, "ground_state": {"method": "r²SCAN", "program": "dft", "energy_above_hull_meV_per_atom": 14, "magnetic_order": "none"}, "notes_on_the_results": {"notes": ["A separate calculation of its harmonic spectrum, by frozen waves, found no imaginary mode at its own wavevectors."]}, "run_times": {"this_property": ["r²SCAN relaxation in a fixed cell, 7 runs (26 atoms, 120 k-points): from 22 s (2 steps) to 61 s (6 steps) on 16 vCPUs (AMD EPYC), summing to 4.8 min.", "r²SCAN DFPT Γ-point phonons with their ground state, 3 runs (26 atoms, 48 k-points): 91 s to 2.1 min each on 16 vCPUs (AMD EPYC), summing to 5.3 min.", "Together these used 2.7 vCPU-hours."]}}